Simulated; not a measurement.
{"formula": "Sr5Pd2", "space_group": "C2/c", "property": "relaxed structure and formation energy", "method": {"name": "r²SCAN", "program": "dft", "known_error": "On alloys and other crystals with few anions or none in our tests, it missed measured formation enthalpies by 0.05 eV per atom and volumes by 1.5% on average. Its competing phases and elements may have used any of our builds. Put on one zero, their energies agreed within 0.13 meV per atom in nine of ten, but about one magnetic run in fifty ended in another state."}, "notes": ["A learned potential took the relaxation's first steps, and DFT finished it. No distortion of lower symmetry was looked for, except any that an order of spins or orbitals brings, so the crystal may be unstable against one.", "The hull is built from a list of measured and predicted phases of these elements, in the same method. Most of those were relaxed by a learned potential and then loosely by DFT, which in a few left the potential's cell as it was.", "In our tests the cohesive energies of 22 transition metals missed by 0.4 eV per atom on average, and a compound carries its elements' errors in proportion.", "The states at the Fermi level are averaged over about 0.1 eV.", "A label such as Sr1 counts that element's sites, in the structure's order."], "values": {"formation_energy_eV_per_atom": -0.404, "energy_above_hull_meV_per_atom": 2, "cohesive_energy_eV_per_atom": 2.86, "band_gap_eV": 0.0, "states_at_fermi_level_per_eV_per_atom": 0.55, "unenhanced_sommerfeld_coefficient_mJ_per_K2_per_mol_of_atoms": 1.29, "density_g_per_cm3": 4.17, "volume_Å3_per_atom": 37.07, "magnetic_order": "none", "dimensions_of_bonding": 3, "is_polar": false, "nearest_neighbours_Å": {"Sr–Pd": 3.07}, "neighbours": {"Sr1": "4 Pd (2 at 3.23 and 2 at 3.33 Å) and 8 Sr at 3.79 to 4.17 Å", "Sr2": "3 Pd (1 at 3.07, 1 at 3.11 and 1 at 3.91 Å, the nearest two 141° apart) and 11 Sr at 3.94 to 4.42 Å", "Sr3": "3 Pd (1 at 3.11, 1 at 3.24 and 1 at 3.48 Å) and 2 Sr at 3.79 and 3.93 Å", "Pd": "8 Sr (7 at 3.07 to 3.48 and 1 at 3.91 Å)"}, "lowest_mixture_of_other_formulas": [{"formula": "Sr7Pd3", "space_group": "Pnma", "share_of_atoms": 0.857, "formation_energy_eV_per_atom": -0.425, "structure_is_by_analogy": true}, {"formula": "Sr4Pd", "space_group": "I4/mmm", "share_of_atoms": 0.143, "formation_energy_eV_per_atom": -0.294, "structure_is_from": "OQMD"}], "energy_above_that_mixture_meV_per_atom": 2}, "structure": {"cell": {"a": 17.869, "b": 7.211, "c": 8.112, "beta": 96.81}, "sites": [["Sr", "4e", 0, 0.0675, 0.25], ["Sr", "8f", 0.0926, 0.4045, 0.913], ["Sr", "8f", 0.2134, 0.0768, 0.3215], ["Pd", "8f", 0.1118, 0.21, 0.5835]], "relaxed_in": "r²SCAN", "before_relaxation": {"source": "a calculated one from the Open Quantum Materials Database", "space_group": "C2/c", "cell": {"a": 17.789, "b": 7.164, "c": 8.104, "beta": 97.07}, "sites": [["Sr", "4e", 0, 0.0715, 0.25], ["Sr", "8f", 0.0925, 0.4011, 0.9147], ["Sr", "8f", 0.2147, 0.0794, 0.3191], ["Pd", "8f", 0.1115, 0.208, 0.5821]]}}, "notes_on_the_results": {"notes": ["The formation energy is relative to fcc Sr (ferromagnetic in r²SCAN, unlike the real metal; the moments lower that metal by about 8 meV per Sr atom) and fcc Pd (ferromagnetic in r²SCAN, unlike the real metal; the moments lower that metal by about 10 meV per Pd atom).", "Learned potentials relaxed some other structures of this formula and put them higher, and DFT didn't calculate them. The nearest is in space group P6_3/mmc, and is estimated to lie about 135 meV per atom higher.", "The relaxed crystal is itself among the listed phases, one built by analogy with a form of Eu₅Pd₂.", "No moments survive from a start with parallel spins."]}, "run_times": {"relaxation_and_ground_state": ["The learned potential PET-MAD, first guess at the structure, which DFT may not use (14 atoms): 16 s on 4 vCPUs (Intel Xeon).", "r²SCAN single point, 2 runs (14 atoms): 21 s (75 k-points, light settings) and 77 s (24 k-points, spin-polarised) on 4 vCPUs (AMD EPYC).", "r²SCAN single point (14 atoms, 75 k-points, spin-polarised, light settings): 11 s on 16 vCPUs (AMD EPYC).", "r²SCAN relaxation, 2 runs (14 atoms): 18 s (192 k-points, 2 steps) and 20 s (90 k-points, 5 steps) on 16 vCPUs (AMD EPYC).", "r²SCAN single point with band energies (14 atoms, 100 k-points, bands at 139 k-points): 32 s on 16 vCPUs (AMD EPYC).", "Together these used 29 vCPU-minutes."]}}